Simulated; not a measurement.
{"formula": "LiMgAsO4", "space_group": "Pnma", "property": "Seebeck coefficient against doping and temperature", "of": {"carriers": "electrons"}, "method": {"name": "Boltzmann equation at a constant relaxation time, on r²SCAN's bands with spin–orbit coupling", "program": "The DFT code and BoltzTraP2 26.3.1", "known_error": "In our only tests with gaps over 1 eV in r²SCAN, on three oxides and TiCoSb, whose gaps reach 2.2 eV, it fell short of all 14 measured coefficients, typically by a third. Our checks add no k-points between the lines that a note describes, so a value can occasionally be off by several times what they show, above all where many bands cross near an edge, as in a supercell."}, "notes": ["Each mass is that of one parabolic band with as many electrons and the same conductivity or Seebeck coefficient.", "The values without an axis are for grains of all orientations side by side.", "While one sign of carrier conducts, the coefficient depends on how the relaxation time changes with energy, and not on its length. The second set of values has scattering in proportion to the density of states, which in doped crystals missed measurements by more, nearly always falling short, and sometimes had the wrong sign.", "The highest power factor is sought among the dopings of 10¹⁷ to 10²¹ per cm³ that give the coefficient the carriers' own sign, and leave the Fermi level within 0.5 eV of the gap.", "Doping only moves the Fermi level in the static crystal's bands, which is crude at 10²¹ per cm³. Phonon drag and polarons are left out, and whether the crystal can be so doped or so heated isn't calculated.", "The remaining notes are on the crystal's structure and ground state.", "The gap in r²SCAN is typically 20 to 30% too narrow, by our tests."], "caution": "Some of these results are doubtful; see the notes after them.", "structure": {"cell": {"a": 10.404, "b": 5.958, "c": 4.866}, "sites": [["Li", "4a", 0, 0, 0], ["Mg", "4c", 0.2257, 0.25, 0.4921], ["As", "4c", 0.4063, 0.25, 0.9325], ["O", "4c", 0.0555, 0.25, 0.7046], ["O", "4c", 0.4026, 0.25, 0.2766], ["O", "8d", 0.1701, 0.531, 0.2773]], "relaxed_in": "r²SCAN", "starting_structure": "a calculated one from the Materials Project"}, "values": {"net_doping_per_cm3": [1e+18, 1e+19, 1e+20, 1e+21], "seebeck_coefficient_microvolt_per_K": {"300 K": [-406, -215, -70, null], "600 K": [-497, -301, -127, null], "900 K": [-551, -354, -170, null]}, "seebeck_coefficient_with_scattering_by_density_of_states_microvolt_per_K": {"300 K": [-360, -173, -44, null], "600 K": [-448, -254, -88, null], "900 K": [-499, -303, -124, null]}, "seebeck_coefficient_by_axis_microvolt_per_K": {"a": {"300 K": [-406, -215, -69, null], "600 K": [-496, -301, -127, null], "900 K": [-551, -354, -171, null]}, "b": {"300 K": [-406, -215, -70, null], "600 K": [-497, -301, -127, null], "900 K": [-551, -354, -170, null]}, "c": {"300 K": [-406, -215, -70, null], "600 K": [-496, -301, -126, null], "900 K": [-550, -354, -169, null]}}, "conductivity_over_relaxation_time_1e18_per_ohm_m_s": {"300 K": [0.054, 0.54, 5.1, null], "600 K": [0.052, 0.52, 5.0, null], "900 K": [0.05, 0.5, 4.9, null]}, "conductivity_over_relaxation_time_by_axis_1e18_per_ohm_m_s": {"a": {"300 K": [0.053, 0.53, 5.0, null], "600 K": [0.051, 0.51, 4.9, null], "900 K": [0.049, 0.49, 4.8, null]}, "b": {"300 K": [0.052, 0.52, 5.0, null], "600 K": [0.05, 0.5, 4.8, null], "900 K": [0.049, 0.49, 4.7, null]}, "c": {"300 K": [0.057, 0.57, 5.4, null], "600 K": [0.055, 0.55, 5.3, null], "900 K": [0.053, 0.53, 5.1, null]}}, "fermi_level_above_the_conduction_band_bottom_eV": {"300 K": [-0.06, 0.01, 0.15, null], "600 K": [-0.17, -0.04, 0.13, null], "900 K": [-0.3, -0.12, 0.1, null]}, "conductivity_mass_in_electron_masses": {"300 K": [0.52, 0.52, 0.55, null], "600 K": [0.54, 0.54, 0.56, null], "900 K": [0.56, 0.56, 0.58, null]}, "seebeck_mass_in_electron_masses": {"300 K": [0.51, 0.51, 0.52, null], "600 K": [0.51, 0.51, 0.52, null], "900 K": [0.52, 0.52, 0.53, null]}, "highest_power_factor_over_relaxation_time_1e10_W_per_m_K2_s": {"300 K": 2.9, "600 K": 8.1, "900 K": 15}, "doping_at_that_power_factor_per_cm3": {"300 K": 3e+19, "600 K": 9e+19, "900 K": 2e+20}, "seebeck_coefficient_at_that_power_factor_microvolt_per_K": {"300 K": -132, "600 K": -134, "900 K": -136}, "gap_of_these_bands_eV": 4.57}, "ground_state": {"method": "r²SCAN", "program": "dft", "energy_above_hull_meV_per_atom": 3, "magnetic_order": "none"}, "notes_on_the_results": {"notes": ["The bands have a gap of 4.57 eV, against a gap of 4.57 eV without spin–orbit coupling.", "Within 0.3 eV of their bottom, the conduction bands have minima at Γ (one valley).", "The sums count the calculated bands' states within 1.2 eV of the band edges, with BoltzTraP2's limit on the Fermi function's argument (fd._FD_XMAX) set to 60. For the second set, our script finds the mean squared velocity at each energy in bins of 0.005 meV, on up to eight randomly shifted k-meshes.", "BoltzTraP2 interpolated the bands from 387 k-points that symmetry leaves distinct, and misses further points near the edges by about 1 meV. The crystal's lattice planes lie up to 10.4 Å apart, so each k-point near a band edge was put on a line of 16 across the zone, at right angles to those planes. As a check, the sums were repeated with lines of half as many, and with a Fourier series that is smoother from one line to the next, each time with other random shifts. That changes the given tables of Seebeck coefficients and conductivities by 2% or less, with a coefficient's size taken as at least 86 μV/K and at most 500.", "A null Seebeck coefficient at one doping is where the Fermi level would lie over 0.5 eV beyond the gap, which wasn't calculated."]}, "run_times": {"this_property": ["r²SCAN+SOC single point with band energies, 3 runs (28 atoms, 36 k-points): from 9 s (bands at 9 k-points) to 43 s (bands at 62 k-points) on 16 vCPUs, summing to 88 s.", "r²SCAN+SOC single point with band energies, 2 runs (28 atoms, 36 k-points, bands at 157 k-points): 76 s to 2.5 min each on 16 vCPUs (Intel Xeon).", "BoltzTraP2, band interpolation and Boltzmann transport, 3 runs (28 atoms, 18 bands): from 21 s (212 irreducible k-points) to 35 s (387 irreducible k-points) on 4 vCPUs (AMD EPYC), summing to 79 s.", "BoltzTraP2, band interpolation and search for valleys (28 atoms, 18 bands, 79 irreducible k-points): 2 s on 4 vCPUs (Intel Xeon).", "Together these used 90 vCPU-minutes."]}}